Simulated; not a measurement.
{"formula": "Sc2Mn2Ge2C", "space_group": "C2/m", "property": "orbital make-up of the electronic states", "method": {"name": "r²SCAN, with Löwdin's projections of the states", "program": "our DFT code", "known_error": "In our tests on 61 crystals, our DFT code and VASP agreed within 0.05 eV on a centre and 1 point on a share nine times in ten, but another choice of orbitals often changes a share by 10 to 60% of itself, and typically moves a centre by 0.1 eV, or by 0.3 for an early metal's d and 0.7 for a metal's p."}, "notes": ["Our DFT code projects the states on free atoms' orbitals, made orthogonal by Löwdin's method, and our own script averages over energy, so counts and shares are approximate.", "A shell's centre is the mean energy of the middle 80% of its filled states, over all its element's atoms, and its marks are the means around their 10% and 90% points. Its count includes its share of the bonds, so a formally empty shell has one too.", "Energies are from the Fermi level, and states are counted down to −12 eV, or −17 for Sc 3d, Ge 4s, Ge 4p and C 2p. A shell may have gaps between its marks, so its centre is a mean and needn't be a level. Weight in a distant band can pull a mark far out, and the centre too.", "Densities of states are of both spins, and are converged to about 5%, except beside narrow peaks and in dips. Those at the Fermi level are averaged over about 0.1 eV, so beside a steep edge they take in its tail.", "The rest of the states lies in shells that aren't named, such as most elements' outer s, or in no orbital, as between the atoms. Most metals' empty p shells aren't projected on, so their neighbours' counts and shares take in part of that weight.", "The d shell of Sc is wide enough to take in part of the neighbours' states, so its weight in the filled states and at the Fermi level can be too high.", "The remaining notes are on the crystal's structure and ground state.", "r²SCAN can give a metal moments that are too large, or that the real one lacks, and can choose the wrong order."], "caution": "The crystal's structure or ground state is in some doubt; see the notes after the results.", "values": {"filled_shells": {"Sc 3d": {"electrons_per_atom": 1.8, "centre_eV": -2.56, "lower_mark_eV": null, "upper_mark_eV": -0.6}, "Mn 3d": {"electrons_per_atom": 5.7, "centre_eV": -2.92, "lower_mark_eV": -4.8, "upper_mark_eV": -0.9}, "Ge 4s": {"electrons_per_atom": 1.4, "centre_eV": -9.43, "lower_mark_eV": -11.1, "upper_mark_eV": -5.3}, "Ge 4p": {"electrons_per_atom": 3.2, "centre_eV": -3.45, "lower_mark_eV": -6.4, "upper_mark_eV": -1.2}, "C 2p": {"electrons_per_atom": 3.5, "centre_eV": -3.71, "lower_mark_eV": -5.2, "upper_mark_eV": -1.6}}, "states_at_the_fermi_level_per_eV_per_atom": 0.43, "mean_states_per_eV_per_atom_in_ranges_from_the_fermi_level": {"−1.5 to 0 eV": 0.45, "−0.3 to 0 eV": 0.35, "0 to 0.3 eV": 0.58, "0 to 1.5 eV": 0.7}, "shares_at_the_fermi_level_percent": {"Mn 3d": 49, "Sc 3d": 29, "Ge 4p": 12, "C 2p": 2, "Ge 4s": 1, "the rest": 7}, "states_at_the_fermi_level_per_eV_per_atom_of_its_element": {"Sc 3d": 0.44, "Mn 3d": 0.73, "Ge 4s": 0.021, "Ge 4p": 0.18, "C 2p": 0.059}}, "structure": {"cell": {"a": 10.614, "b": 3.628, "c": 6.794, "beta": 125.15}, "sites": [["Sc", "4i", 0.439, 0, 0.7258], ["Mn", "4i", 0.1994, 0, 0.0785], ["Ge", "4i", 0.1431, 0, 0.6587], ["C", "2a", 0, 0, 0]], "relaxed_in": "r²SCAN", "starting_structure": "a calculated one from the Open Quantum Materials Database"}, "ground_state": {"method": "r²SCAN", "program": "our DFT code", "energy_above_hull_meV_per_atom": 37, "magnetic_order": "antiferromagnetic"}, "notes_on_the_results": {"notes": ["Part of Sc 3d lies far down, among the s bands, which pull its lower mark down to −7.5 eV, so that isn't given as a value.", "Within 1.5 eV of the Fermi level the density of states, per eV and atom and averaged over about 0.1 eV, is highest (1.00) at +1.15 eV. Within 1.5 eV of the Fermi level it is lowest (0.25) at −0.35 eV.", "The remaining notes are on the crystal's structure and ground state.", "The crystal lies 37 meV per atom above another structure of this formula, one from Alexandria in space group I4/mmm."]}, "run_times": {"this_property": ["Our DFT code, r²SCAN single point with density of states (7 atoms, 11×11×11 k-mesh, 21×21×21 k-mesh for the density of states, spin-polarised): 5.0 min on 16 vCPUs (AMD EPYC)."]}}